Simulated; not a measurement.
{"material": "amorphous Al₅₉Y₂₂Ta₁₉ oxide", "family": "amorphous high-κ oxides", "design": {"base": "Al", "second": "Ta", "second_percent": 19, "third": "Y", "third_percent": 22, "fourth": null, "fourth_percent": 0, "nitrogen": 0}, "nominal_atomic_percent": {"Al": 21.93, "O": 62.83, "Ta": 7.06, "Y": 8.18}, "method": "One cell of this glass, which learned potentials quenched from the melt and DFT then relaxed. One cell's values scatter about the glass's. Springs kept the hot anions from pairing. So fast a quench leaves more disorder than a real glass has, and the composition may really crystallise or unmix. VASP then calculated the cells in r²SCAN+rVV10 at one k-point, without spin. A cell counts as relaxed if no force is over 0.15 eV/Å. A learned potential proposes how the ions follow a strain or a field, and directions in which it slides are pinned. That can leave one cell's modulus a fifth too high. The moduli are Voigt's averages, an upper bound. Neighbours are counted within 1.32 times the cation's usual distance to its three nearest anions, and their means are over the cations. The mean bond length averages each kind of bond's median. The formation energy is from the elements' crystals and molecules, whose runs had their own cutoff and k-meshes, with no correction. The electrons' responses are plain r²SCAN's. The spectrum is of independent electrons on a finer mesh, with the empty bands raised by HSE06's shift. Tauc's line is fitted where α is 30,000 to 200,000 per cm, and no gap is given where it ends well below the cells' lowest transitions. The index is at 633 nm, from ε∞ in a finite field, with that spectrum's dispersion.", "check_against_measurements": {"summary": "Against measurements on dense films and bulk glasses of oxides and oxynitrides, this method's mean error, and its root-mean-square error in a change, were: density 1% low and 5% (45 cases); Young's modulus 18% low and 21% (29 cases); index 1% high and 3% (34 cases); dielectric constant κ 3% low and 37% (76 cases); Tauc gap 13% low and 23% (31 cases, and 1 with no value). Over amorphous materials of all sorts, they were 1% high and 2% for 50 bond lengths, and 1% high and 13% for 53 coordination numbers. No formation energy or thermal conductivity was compared.", "properties": {"density": {"bar": "met", "least_change_taken_as_resolved": "12%"}, "Young's modulus": {"bar": "missed, with an error in a change of 21% (23% among films), against a bar of 11% and 64% for predicting no change", "least_change_taken_as_resolved": "26%"}, "refractive index": {"bar": "missed, with an error in a change of 4.1% among films, against a bar of 3.5% and 19% for predicting no change", "least_change_taken_as_resolved": "7%"}, "dielectric constant κ": {"bar": "missed, with an error in a change of 37% (45% among films), against a bar of 15% and 90% for predicting no change", "least_change_taken_as_resolved": "57%"}, "Tauc gap": {"bar": "missed, with an error in a change of 23%, against a bar of 9% and 39% for predicting no change", "least_change_taken_as_resolved": "26%"}, "mean bond length": {"bar": "missed, with an error in a change of 2.7% among films, against a bar of 2% and 22% for predicting no change", "least_change_taken_as_resolved": "4%"}, "mean coordination number": {"bar": "missed, with an error in a change of 13% (15% among films), against a bar of 10% and 69% for predicting no change", "least_change_taken_as_resolved": "17%"}}}, "atoms_in_the_cell": {"Al": 23, "O": 64, "Ta": 7, "Y": 8}, "density_g_per_cm3": 5.022, "youngs_modulus_gpa": 106.398, "mean_coordination": 5.395, "mean_bond_length_angstrom": 1.992, "formation_energy_ev_per_atom": -3.3, "static_dielectric_constant": 14.405, "refractive_index": 1.868, "tauc_gap_ev": 5.258, "bulk_modulus_gpa": 108.318, "shear_modulus_gpa": 39.811, "electronic_dielectric_constant": 3.402, "hse06_gap_between_levels_at_gamma_ev": 5.273, "failures": [], "structure_from_the_learned_potential": {"cubic_cell_side_angstrom": 10.653, "positions_angstrom": {"Al": [[7.412, 0.726, 3.478], [7.696, 1.378, 6.573], [10.449, 4.785, 0.405], [0.376, 8.078, 0.023], [1.452, 7.034, 6.75], [4.422, 4.12, 10.134], [2.945, 6.784, 9.536], [5.321, 2.728, 2.099], [0.995, 1.097, 3.05], [3.259, 2.057, 8.248], [5.969, 8.924, 8.713], [7.73, 8.286, 3.67], [4.388, 5.328, 2.122], [1.568, 4.599, 8.531], [5.415, 7.824, 1.564], [0.272, 9.042, 2.707], [9.596, 0.528, 1.058], [5.818, 6.57, 9.784], [5.555, 9.816, 5.42], [9.115, 10.184, 8.807], [6.807, 7.153, 6.666], [9.757, 8.032, 5.241], [2.129, 9.251, 5.223]], "O": [[5.78, 4.408, 2.678], [0.503, 1.791, 6.771], [10.268, 10.602, 3.379], [4.398, 2.491, 9.524], [0.332, 1.542, 1.42], [2.052, 8.695, 6.902], [0.622, 3.763, 9.852], [9.038, 0.502, 7.326], [4.38, 9.163, 1.9], [7.963, 0.583, 1.792], [3.925, 8.612, 5.06], [10.374, 6.868, 6.362], [7.728, 5.516, 6.815], [9.127, 3.864, 0.992], [3.557, 3.219, 4.682], [5.698, 4.864, 9.109], [5.997, 8.245, 10.537], [7.24, 5.974, 0.359], [7.111, 2.095, 8.407], [6.559, 3.003, 0.79], [4.409, 7.418, 8.803], [2.065, 8.226, 10.139], [2.615, 1.748, 2.552], [7.968, 7.597, 5.331], [6.075, 1.98, 3.638], [6.015, 8.795, 6.842], [0.846, 7.519, 1.778], [10.087, 6.455, 10.488], [7.117, 7.26, 8.532], [9.499, 0.839, 9.94], [1.315, 7.96, 4.239], [4.791, 1.106, 1.407], [0.113, 4.458, 7.35], [4.866, 10.283, 9.052], [6.803, 9.744, 4.086], [8.477, 1.119, 4.882], [8.241, 5.099, 3.231], [0.332, 5.147, 4.36], [7.465, 9.851, 9.332], [9.499, 8.111, 3.487], [8.39, 3.054, 6.562], [3.005, 5.617, 3.267], [1.877, 10.008, 2.402], [4.99, 6.864, 3.1], [4.615, 6.317, 0.638], [8.511, 4.328, 8.976], [1.649, 0.225, 4.866], [2.942, 5.019, 9.762], [10.298, 9.51, 5.886], [3.95, 3.763, 1.206], [10.056, 9.351, 1.015], [3.716, 1.273, 6.763], [5.448, 6.318, 5.848], [1.508, 6.404, 8.391], [1.017, 4.858, 1.66], [5.74, 3.384, 6.44], [0.295, 2.285, 4.257], [9.926, 8.617, 9.172], [6.177, 0.692, 6.116], [2.176, 1.087, 9.296], [4.363, 0.232, 4.364], [2.583, 6.049, 5.818], [7.116, 7.967, 2.112], [2.583, 3.526, 7.629]], "Ta": [[1.204, 6.111, 3.037], [6.987, 3.946, 7.877], [10.361, 0.693, 5.43], [4.806, 2.092, 5.399], [4.057, 6.747, 4.795], [7.517, 4.572, 1.58], [3.658, 0.047, 2.599]], "Y": [[9.469, 6.227, 8.285], [6.207, 1.032, 10.204], [8.992, 4.681, 5.16], [2.07, 2.437, 0.516], [2.848, 9.738, 8.718], [8.148, 8.124, 0.208], [1.575, 3.49, 5.626], [9.849, 2.541, 8.416]]}}, "structure_relaxed_by_dft": {"cubic_cell_side_angstrom": 10.62, "positions_angstrom": {"Al": [[7.38, 0.716, 3.438], [7.694, 1.327, 6.574], [10.368, 4.752, 0.434], [0.35, 8.013, 0.015], [1.52, 6.971, 6.818], [4.484, 4.044, 10.149], [2.977, 6.683, 9.648], [5.29, 2.737, 2.126], [0.971, 1.133, 2.978], [3.283, 1.991, 8.225], [5.967, 8.908, 8.676], [7.726, 8.239, 3.675], [4.321, 5.327, 2.15], [1.585, 4.556, 8.522], [5.364, 7.826, 1.564], [0.187, 9.094, 2.585], [9.536, 0.581, 1.011], [5.774, 6.551, 9.731], [5.515, 9.777, 5.402], [9.111, 10.124, 8.762], [6.747, 7.119, 6.645], [9.714, 8.043, 5.317], [1.968, 9.262, 5.292]], "O": [[5.752, 4.441, 2.695], [0.527, 1.784, 6.719], [10.176, 0.014, 3.296], [4.443, 2.443, 9.478], [0.294, 1.607, 1.369], [2.105, 8.637, 6.958], [0.566, 3.768, 9.814], [9.059, 0.362, 7.209], [4.307, 9.156, 1.857], [7.89, 0.628, 1.719], [3.925, 8.713, 5.102], [10.409, 6.909, 6.399], [7.675, 5.468, 6.767], [9.05, 3.826, 1.038], [3.56, 3.17, 4.606], [5.684, 4.84, 9.077], [5.956, 8.227, 10.507], [7.164, 5.964, 0.343], [7.146, 2.032, 8.357], [6.45, 3.074, 0.74], [4.364, 7.372, 8.791], [2.059, 8.128, 10.194], [2.584, 1.765, 2.485], [7.966, 7.63, 5.377], [6.132, 2.036, 3.622], [6.015, 8.787, 6.839], [0.752, 7.521, 1.8], [9.989, 6.421, 10.489], [7.077, 7.226, 8.504], [9.484, 0.839, 9.855], [1.673, 7.762, 4.27], [4.791, 1.106, 1.453], [0.136, 4.449, 7.309], [4.868, 10.261, 9.045], [6.795, 9.704, 4.062], [8.457, 1.094, 4.85], [8.203, 5.217, 3.215], [0.294, 5.158, 4.375], [7.467, 9.807, 9.304], [9.536, 8.127, 3.554], [8.39, 3.003, 6.542], [2.948, 5.52, 3.306], [1.779, 9.999, 2.31], [4.852, 6.893, 3.067], [4.51, 6.312, 0.618], [8.496, 4.301, 8.953], [1.703, 0.289, 4.719], [2.954, 4.889, 9.761], [0.001, 9.457, 5.706], [3.934, 3.747, 1.243], [9.964, 9.352, 0.959], [3.716, 1.233, 6.72], [5.376, 6.416, 5.751], [1.51, 6.346, 8.461], [1.004, 4.857, 1.646], [5.724, 3.377, 6.431], [0.272, 2.323, 4.223], [9.913, 8.558, 9.118], [6.173, 0.681, 6.089], [2.19, 1.061, 9.292], [4.414, 0.296, 4.296], [2.615, 5.915, 5.92], [7.091, 7.915, 2.121], [2.568, 3.451, 7.62]], "Ta": [[1.177, 6.119, 3.056], [6.963, 3.907, 7.864], [10.352, 0.742, 5.355], [4.808, 2.072, 5.376], [3.902, 6.839, 4.774], [7.451, 4.601, 1.591], [3.591, 0.06, 2.596]], "Y": [[9.459, 6.18, 8.257], [6.204, 1.016, 10.212], [8.941, 4.59, 5.11], [2.055, 2.507, 0.481], [2.86, 9.637, 8.794], [8.099, 8.085, 0.183], [1.628, 3.537, 5.602], [9.845, 2.533, 8.371]]}}, "run_times": ["melt and quench on the learned potential PET-MAD-S 1.6 (with VASP's single points, to correct its pressure), 6 runs (97 to 102 atoms): 5,419 to 6,479 s each on 4 vCPUs (AMD EPYC).", "r²SCAN+rVV10 relaxation in VASP, 6 runs (97 to 102 atoms): 218 to 726 s each on 16 vCPUs (AMD EPYC, Intel Xeon).", "r²SCAN response to a field in VASP, 4 runs (97 to 102 atoms): 1,010 to 2,643 s each on 16 vCPUs (AMD EPYC, Intel Xeon).", "r²SCAN+rVV10 force constants in VASP, 4 runs (97 to 102 atoms): 568 to 1,007 s each on 16 vCPUs (AMD EPYC).", "r²SCAN+rVV10 elastic constants in VASP, 6 runs (97 to 102 atoms): 800 to 1,006 s each on 16 vCPUs (AMD EPYC).", "HSE06 levels in VASP, 4 runs (97 to 102 atoms): 146 to 179 s each on 16 vCPUs (AMD EPYC, Intel Xeon).", "r²SCAN optical spectrum in VASP, 4 runs (97 to 102 atoms): 421 to 939 s each on 16 vCPUs (AMD EPYC, Intel Xeon)."]}